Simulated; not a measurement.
{"material": "MoTe₂ on In₂Se₃-tet", "family": "stacked monolayers of unlike semiconductors", "design": {"first": "In2Se3-tet", "second": "MoTe2"}, "what": "The band offsets of one monolayer on another. The barrier for an electron is the second sheet's conduction edge less the first's, and for a hole the first's valence edge less the second's. Where a sheet's two faces are of different elements, the one named last faces the other sheet. A polar sheet's free structure may be given either way up. No sheet's stability was tested. Structures are Cartesian, in Å.", "method": "Each free sheet is relaxed in r²SCAN+rVV10 within its structure type, after a rough relaxation in PBEsol. Its band edges against the vacuum are HSE06's, with r²SCAN's shift by spin–orbit coupling. A slightly strained common cell, relaxed in r²SCAN+rVV10, adds the dipole that joining makes. It stands for a twisted or incommensurate stack, on which the spacing and binding depend. The sheets' mixing of states and screening of each other are left out, as are excitons, and an alloy is one ordered cell. All is in VASP, without spin polarisation.", "check_against_measurements": {"summary": "No barrier for electrons was scored against a measurement in this family. Five between dichalcogenides of Mo, W or Pt were missed by 0.07 eV on average (Baranowski 2017, Li 2021, Catanzaro 2023, Zhao 2024, Zhang 2025). The one that was found for another sheet, from MoS₂ into BN, is converted from two measurements for holes that disagree (Xing 2020, Huberich 2026), and the calculation is 1.3 eV under their mean. The barrier for holes failed its check, mostly through doubtful measurements that it missed by up to 2.8 eV, as from WSe₂ into SnS₂ (Zribi 2019). It was 0.4 to 0.5 eV too small into BN from three dichalcogenides (Ulstrup 2019, Sushko 2020, Magorrian 2022), and 0.4 too large from MoSe₂ into PbI₂ (Xiao 2020). From WS₂ into GaS it is 0.97 eV, against 0.58 for stoichiometric GaS and 0.92 for a sulphur-poor film (Lu 2021). The least change below is a guess from those misses. No binding energy was checked.", "properties": {"barrier for electrons": {"bar": "unchecked", "least_change_taken_as_resolved": "0.6 eV"}}, "failed": {"barrier for holes": "an error in a change of 1.12 eV, against a bar of 0.35 and 1.07 for predicting no change, mostly through three doubtful measurements among nine"}}, "caution": "Some of these results are doubtful; see the notes after them.", "first": {"name": "In2Se3-tet", "formula": "In2Se3", "structure_type": "the polar α form, whose octahedral In is nearer the other sheet for oct, and whose tetrahedral In for tet", "edges_against_the_facing_vacuum_eV": {"r2SCAN": {"valence": -5.31, "conduction": -4.104}, "HSE06": {"valence": -5.556, "conduction": -3.999}, "HSE06_with_spin_orbit_shift": {"valence": -5.501, "conduction": -3.997}}, "edges_in_this_cell's_zone": ["Γ", "Γ"], "gap_eV": 1.504, "least_direct_gap_eV": 1.504, "vacuum_rise_from_far_to_facing_side_eV": -1.433, "before_relaxing": {"symbols": ["Se", "In", "Se", "In", "Se"], "cell": [[4.0348, 0.0, 0.0], [-2.0174, 3.494239, 0.0], [0.0, 0.0, 20.217328]], "positions": [[0.0, 0.0, 7.0], [0.0, 2.329493, 8.199109], [0.0, 2.329493, 10.819109], [2.0174, 1.164746, 12.018218], [0.0, 0.0, 13.217328]]}, "relaxed": {"symbols": ["Se", "In", "Se", "In", "Se"], "cell": [[4.032916, 0.0, 0.0], [-2.016458, 3.492607, 0.0], [0.0, 0.0, 20.744168]], "positions": [[0.0, 0.0, 7.0], [-0.0, 2.328405, 8.237844], [-0.0, 2.328405, 10.748834], [2.016458, 1.164202, 12.42927], [0.0, 0.0, 13.744168]]}}, "second": {"name": "MoTe2", "formula": "MoTe2", "structure_type": "trigonal prisms, like MoS₂", "edges_against_the_facing_vacuum_eV": {"r2SCAN": {"valence": -5.036, "conduction": -3.867}, "HSE06": {"valence": -5.216, "conduction": -3.713}, "HSE06_with_spin_orbit_shift": {"valence": -5.084, "conduction": -3.716}}, "edges_in_this_cell's_zone": ["K", "K"], "gap_eV": 1.367, "least_direct_gap_eV": 1.367, "vacuum_rise_from_far_to_facing_side_eV": 0.0, "before_relaxing": {"symbols": ["Te", "Mo", "Te"], "cell": [[3.5894, 0.0, 0.0], [-1.7947, 3.108512, 0.0], [0.0, 0.0, 17.58497]], "positions": [[0.0, 2.072341, 7.0], [0.0, 0.0, 8.792485], [0.0, 2.072341, 10.58497]]}, "relaxed": {"symbols": ["Te", "Mo", "Te"], "cell": [[3.542262, 0.0, 0.0], [-1.771131, 3.067689, 0.0], [0.0, 0.0, 17.591053]], "positions": [[-0.0, 2.045126, 7.0], [-0.0, 0.0, 8.795526], [-0.0, 2.045126, 10.591053]]}}, "alignment": "type II, with electrons in In₂Se₃-tet and holes in MoTe₂, 1.13 eV apart", "barriers_from_first_into_second_eV": {"electron": 0.242, "hole": -0.379}, "stack": {"principal_strains": [[0.0071, 0.0071], [-0.007, -0.007]], "spacing_A": 3.702, "rigid_binding_meV_per_A2": 14.31, "rise_of_second_sheet_by_the_dipole_eV": -0.039, "before_relaxing": {"symbols": ["Se", "In", "Se", "In", "Se", "Se", "In", "Se", "In", "Se", "Se", "In", "Se", "In", "Se", "Te", "Mo", "Te", "Te", "Mo", "Te", "Te", "Mo", "Te", "Te", "Mo", "Te"], "cell": [[7.035044, 0.0, 0.0], [3.517522, 6.092528, 0.0], [0.0, 0.0, 27.764221]], "positions": [[0.0, 0.0, 13.744168], [2.345015, 0.0, 12.506324], [2.345015, 0.0, 9.995334], [4.690029, 4.061685, 8.314898], [0.0, 0.0, 7.0], [3.517522, 2.030843, 13.744168], [5.862537, 2.030843, 12.506324], [5.862537, 2.030843, 9.995334], [4.690029, 0.0, 8.314898], [3.517522, 2.030843, 7.0], [7.035044, 4.061685, 13.744168], [2.345015, 4.061685, 12.506324], [2.345015, 4.061685, 9.995334], [1.172507, 2.030843, 8.314898], [7.035044, 4.061685, 7.0], [3.827522, 2.200843, 20.764221], [2.068761, 3.216264, 18.968695], [3.827522, 2.200843, 17.173168], [7.345044, 2.200843, 20.764221], [5.586283, 3.216264, 18.968695], [7.345044, 2.200843, 17.173168], [5.586283, 5.247106, 20.764221], [0.31, 0.17, 18.968695], [5.586283, 5.247106, 17.173168], [9.103805, 5.247106, 20.764221], [3.827522, 0.17, 18.968695], [9.103805, 5.247106, 17.173168]]}, "relaxed": {"symbols": ["Se", "In", "Se", "In", "Se", "Se", "In", "Se", "In", "Se", "Se", "In", "Se", "In", "Se", "Te", "Mo", "Te", "Te", "Mo", "Te", "Te", "Mo", "Te", "Te", "Mo", "Te"], "cell": [[7.035044, 0.0, 0.0], [3.517522, 6.092528, 0.0], [0.0, 0.0, 28.038829]], "positions": [[0.002296, 0.000588, 13.731513], [2.343986, -0.001558, 12.496738], [2.34553, -0.001354, 9.980821], [4.690614, 4.061488, 8.304162], [-0.000338, 9.3e-05, 7.000816], [3.514273, 2.028871, 13.71418], [5.864988, 2.031449, 12.498916], [5.862508, 2.031718, 9.98263], [4.688826, -0.000472, 8.304162], [3.517569, 2.031008, 7.00059], [7.035144, 4.062683, 13.731389], [2.342976, 4.063006, 12.498356], [2.344056, 4.061813, 9.982144], [8.207763, 2.031321, 8.304108], [7.03507, 4.061325, 7.0], [3.828217, 2.201295, 21.038829], [2.066612, 3.216742, 19.233578], [3.831728, 2.202904, 17.442511], [7.345402, 2.199935, 21.03874], [5.590908, 3.218853, 19.233764], [7.346004, 2.198322, 17.422185], [5.585612, 5.248044, 21.038734], [0.308882, 0.169333, 19.229931], [5.584665, 5.249221, 17.422415], [9.104098, 5.247247, 21.038621], [3.827075, 0.167678, 19.233658], [9.101283, 5.24541, 17.423597]]}}, "notes_on_the_results": {"warnings": ["One barrier is too near zero for this method to settle the type of alignment."]}, "run_times": ["r²SCAN+rVV10 relaxation of a free sheet in VASP, on 8×8 k-points (5 atoms): 721 s on 16 vCPUs (AMD EPYC).", "r²SCAN and HSE06 bands of a free sheet in VASP, on 12×12 k-points (5 atoms): 525 s on 16 vCPUs (Intel Xeon).", "r²SCAN bands of a free sheet with spin–orbit coupling in VASP, on 24×24 k-points (5 atoms): 746 s on 16 vCPUs (AMD EPYC).", "r²SCAN+rVV10 relaxation of a free sheet in VASP, on 9×9 k-points (3 atoms): 271 s on 16 vCPUs (Intel Xeon).", "r²SCAN and HSE06 bands of a free sheet in VASP, on 18×18 k-points (3 atoms): 262 s on 16 vCPUs (Intel Xeon).", "r²SCAN bands of a free sheet with spin–orbit coupling in VASP, on 36×36 k-points (3 atoms): 440 s on 16 vCPUs (Intel Xeon).", "r²SCAN+rVV10 search for the stack's spacing in VASP, on 3×3 k-points (27 atoms): 946 s on 16 vCPUs (AMD EPYC).", "r²SCAN+rVV10 relaxation of the stack in VASP, on 3×3 k-points (27 atoms): 996 s on 16 vCPUs (AMD EPYC).", "r²SCAN+rVV10 energy and dipole of the stack in VASP, on 3×3 k-points (27 atoms): 251 s on 16 vCPUs (AMD EPYC).", "r²SCAN+rVV10 energy and dipole of the stack's lower sheet in VASP, on 3×3 k-points (15 atoms): 277 s on 16 vCPUs (AMD EPYC).", "r²SCAN+rVV10 energy and dipole of the stack's upper sheet in VASP, on 3×3 k-points (12 atoms): 335 s on 16 vCPUs (AMD EPYC)."]}